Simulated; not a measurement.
{"material": "amorphous SiO₂/largely crystalline HfO₂ with an oxide layer of 50% Be and 50% V, at 10.9×10¹⁴ cations/cm²", "family": "thinner and thicker dipole layers between amorphous silica and largely crystalline hafnia", "design": {"dopant": "V", "codopant": "Be", "share": 50, "cations": 12}, "added_cations_1e14_per_cm2": {"Be": 5.44, "V": 5.44}, "method": "Learned potentials made this structure. NEP89 quenched the two films, and PET-MAD relaxed them, and then, with every mass set to 25 u, melted the middle of the stack at 5000 K, held it at 3200 K for 4.5 ps, cooled it to 1400 K in 9 ps and then to 100 K, and relaxed it. r²SCAN at 500 eV (PAW, Γ point, dipole correction) then relaxed it for up to 12 steps, towards 0.12 eV/Å. Atoms tagged 0 stayed where the potentials put them, and those tagged 2 moved as one body. The undoped stacks' and crystalline oxides' values were calculated beforehand in the DFT code, with the same PAW files. A threshold shift is the vacuum step of a blank, which is the same stack with a layer of HfO₂, less this stack's. The blank's layer has as many cations as this one. What HSE06 adds to the blank is taken from a blank with eight. No cell was tested for whether bonds still join the silica to the hafnia.", "check_against_measurements": "At this dose the method failed its check. With La, Al and Y, mean shifts from the blank were 0.37 V off, where predicting no shift gives 0.29, though the three came out in the measured order. From the stack with no layer, which wasn't the check's zero, they were 0.20 V off. The measured values were interpolated or scaled from other doses, and the other elements and quantities are unchecked at this one. No measured shift was compared for Be. No measured shift was compared for V.", "limits": "There is no silicon channel, gate metal or fixed charge, and the layer was put at the interface by hand. The potentials have no explicit long-range electrostatics. PET-MAD's energies favour large dipoles more than r²SCAN's do, so it probably exaggerates differences between layers. The slab's free faces can set its gap. The melt's height is fixed by an assumed volume for each oxide, which the added thickness mostly repeats.", "note": "This is one small glass. Its step scatters from glass to glass by 0.6 to 1.2 V, depending on the layer, so only the mean of many is a prediction. A state's shares are as the DFT code divides it among the atoms, and another division would give other shares.", "zero_of_the_shifts": "The blank only adds HfO₂ to HfO₂, which should shift nothing, yet its vacuum step lies 0.41 ± 0.05 V from that of the stack with no layer, for an unknown cause. So the zero of these shifts is unsure by about that much, and those from the blank were mostly more negative than the measured ones. This layer's mean shift is negative from the blank and positive from the stack with no layer, so the calculation doesn't show which way it moves a threshold.", "threshold_shift_of_all_cells_V": {"mean": -0.042, "standard_error": 0.078, "cells": 124, "mean_from_the_stack_with_no_layer": 0.357}, "r2SCAN": {"vacuum_step_hafnia_less_silica_eV": -1.997, "slab_gap_eV": 1.94, "highest_filled_state_shares": {"O": 0.94, "Si": 0.03, "Hf": 0.0, "Be": 0.02, "V": 0.0}, "lowest_empty_state_shares": {"O": 0.27, "Si": 0.0, "Hf": 0.01, "Be": 0.0, "V": 0.71}, "threshold_shift_V": -0.253, "largest_force_left_eV_per_angstrom": 0.407, "dopants": {"Be": {"effective_coordination_number": 3.31, "oxygen_bond_angstrom": 1.589, "share_of_its_oxygens_on_Si": 0.41, "share_of_its_oxygens_on_Hf": 0.35}, "V": {"effective_coordination_number": 3.86, "oxygen_bond_angstrom": 1.716, "share_of_its_oxygens_on_Si": 0.09, "share_of_its_oxygens_on_Hf": 0.5}}, "Si_O_Si_bridges": 41, "oxygens_on_one_Si": 14, "O_O_bonds": 0}, "structure_from_the_learned_potentials": {"cell_angstrom": [10.5, 10.5, 30.0], "elements": "O O O O O Si Si Si Si O Si Si O O O O O O O O Si Si O O Si Si O O O O Si O O Si Si O O Si O O Si Si Si Si O Si O O O O O O Si Si O O O Si O O O O O Si O O O O O Si O O Hf O Hf Hf Hf Hf O O O O O O O O O O O Hf O O O O O O O O O O O O O O Hf Hf Hf O O O O O Hf Hf Hf O O O O O Hf Hf Hf Hf Hf Hf O Hf O Hf Hf O O O O O Hf Hf O O Hf O O O O Be O V O V O Be O V Be O O O Be O V O O O V V O O O O O O O Be O Be O", "tags": "011010011110010011100101011000111100001111111011100001110000000000111001221111211121211221222121121212211212212121211212122122221122111121222112111111111111111111111111111111111", "positions_angstrom": [[1.5, 6.109, 8.64], [0.774, 0.812, 11.671], [8.698, 0.86, 12.395], [9.453, 1.032, 5.313], [8.066, 5.356, 16.207], [4.208, 8.184, 6.318], [9.647, 2.476, 6.108], [8.336, 4.171, 17.344], [9.27, 6.486, 15.972], [5.539, 7.762, 11.542], [7.792, 5.064, 9.444], [3.072, 6.487, 8.507], [7.533, 4.379, 8.009], [7.467, 2.84, 17.102], [8.498, 3.562, 5.695], [2.8, 2.696, 7.632], [3.58, 0.602, 11.346], [5.114, 4.956, 11.32], [7.94, 8.476, 10.957], [9.347, 2.106, 7.671], [7.524, 4.675, 6.423], [1.914, 4.151, 12.937], [7.769, 8.031, 7.752], [0.257, 4.272, 12.964], [6.704, 9.218, 7.782], [10.473, 6.568, 8.925], [1.658, 5.404, 18.487], [3.265, 4.152, 5.548], [8.193, 6.123, 6.039], [9.105, 8.671, 5.512], [2.19, 1.464, 11.313], [10.208, 5.941, 14.789], [9.297, 0.445, 9.84], [9.633, 5.371, 13.358], [9.963, 10.041, 5.825], [0.976, 9.902, 5.305], [5.645, 8.907, 6.597], [2.952, 1.328, 8.497], [6.053, 10.452, 11.019], [2.042, 1.751, 9.738], [9.418, 7.91, 11.363], [6.412, 8.893, 10.687], [9.814, 0.226, 11.374], [6.071, 3.585, 11.311], [3.905, 5.237, 16.566], [2.338, 2.895, 6.076], [2.343, 2.747, 12.232], [3.804, 6.497, 9.978], [10.373, 7.686, 10.08], [3.351, 7.867, 7.671], [0.69, 3.065, 5.943], [9.98, 10.101, 7.447], [4.397, 5.188, 6.186], [4.895, 0.92, 10.4], [5.92, 8.876, 9.156], [6.771, 6.264, 9.687], [5.934, 4.643, 5.983], [2.359, 10.478, 5.92], [3.961, 5.355, 7.754], [3.424, 9.337, 5.498], [2.252, 0.192, 7.552], [2.692, 1.472, 5.326], [4.458, 0.77, 8.761], [8.807, 7.499, 6.645], [10.143, 7.243, 7.508], [4.354, 6.725, 5.571], [2.426, 5.338, 12.007], [9.399, 5.439, 9.381], [7.493, 3.947, 10.586], [9.003, 0.622, 8.228], [7.481, 0.161, 7.799], [10.004, 6.89, 17.368], [3.91, 5.186, 24.266], [5.06, 3.435, 24.691], [0.138, 0.284, 19.357], [4.303, 3.559, 15.423], [0.366, 6.944, 19.389], [7.812, 0.826, 17.19], [10.31, 3.445, 24.695], [1.25, 0.165, 21.036], [6.533, 10.422, 21.0], [3.594, 9.938, 20.483], [2.618, 3.442, 24.642], [4.709, 2.998, 17.34], [5.381, 5.186, 22.877], [4.537, 2.0, 19.944], [8.056, 9.403, 18.229], [5.38, 8.688, 22.874], [10.307, 10.444, 24.69], [5.086, 10.467, 19.359], [7.865, 10.442, 24.64], [7.907, 8.692, 22.683], [5.381, 1.689, 22.872], [8.329, 10.446, 15.409], [2.616, 10.439, 24.637], [1.583, 3.287, 20.969], [5.026, 5.158, 19.52], [2.66, 1.694, 22.682], [0.393, 8.908, 18.62], [2.658, 8.693, 22.678], [6.666, 6.839, 20.887], [5.057, 10.438, 24.687], [5.055, 6.936, 24.69], [7.543, 4.733, 18.689], [7.69, 8.765, 20.188], [1.246, 10.444, 23.164], [2.672, 1.59, 20.621], [7.909, 5.19, 22.685], [10.306, 6.941, 24.691], [9.05, 10.302, 20.541], [7.864, 6.945, 24.64], [9.6, 2.231, 19.775], [6.499, 3.438, 23.165], [7.975, 1.555, 20.67], [1.249, 3.445, 23.166], [1.542, 1.767, 18.902], [10.036, 5.058, 20.117], [7.91, 1.694, 22.684], [3.997, 7.232, 20.982], [7.867, 3.442, 24.642], [0.579, 3.581, 19.168], [3.908, 8.687, 24.263], [9.158, 8.691, 24.268], [5.763, 3.315, 18.879], [6.495, 6.938, 23.166], [9.162, 5.191, 24.269], [2.614, 6.943, 24.633], [3.913, 1.688, 24.266], [1.532, 7.496, 20.834], [8.103, 5.332, 20.576], [6.497, 10.44, 23.165], [0.13, 8.693, 22.878], [8.282, 2.469, 14.564], [9.789, 0.59, 17.464], [9.89, 3.914, 17.53], [3.997, 1.492, 15.295], [9.162, 1.694, 24.269], [9.706, 9.015, 16.846], [0.132, 1.697, 22.878], [2.659, 5.188, 22.68], [1.244, 6.942, 23.162], [6.813, 1.403, 19.002], [7.042, 3.46, 20.919], [0.13, 5.192, 22.876], [9.01, 7.255, 20.152], [0.915, 10.22, 14.427], [5.797, 8.524, 19.279], [5.292, 7.756, 13.391], [8.605, 7.883, 15.604], [4.979, 6.872, 19.767], [3.538, 0.343, 17.895], [7.016, 5.382, 14.706], [2.081, 7.122, 16.207], [2.849, 6.205, 17.383], [7.186, 3.452, 13.829], [2.196, 9.66, 13.735], [5.274, 2.481, 10.416], [6.271, 6.679, 14.212], [2.844, 8.508, 21.109], [3.543, 7.417, 13.897], [2.554, 8.458, 14.868], [0.104, 1.013, 14.362], [3.75, 9.175, 15.843], [5.883, 0.059, 16.997], [8.938, 1.03, 14.133], [4.291, 0.259, 16.416], [2.686, 4.072, 14.371], [0.76, 9.171, 15.544], [9.461, 6.619, 12.319], [6.088, 4.132, 14.896], [10.046, 9.238, 12.029], [3.782, 7.257, 18.369], [8.119, 4.829, 13.627], [3.606, 5.455, 11.147], [6.332, 2.914, 12.712], [5.454, 6.314, 10.439], [5.696, 9.212, 13.853]]}, "structure_after_r2SCAN": {"cell_angstrom": [10.5, 10.5, 30.0], "elements": "O O O O O Si Si Si Si O Si Si O O O O O O O O Si Si O O Si Si O O O O Si O O Si Si O O Si O O Si Si Si Si O Si O O O O O O Si Si O O O Si O O O O O Si O O O O O Si O O Hf O Hf Hf Hf Hf O O O O O O O O O O O Hf O O O O O O O O O O O O O O Hf Hf Hf O O O O O Hf Hf Hf O O O O O Hf Hf Hf Hf Hf Hf O Hf O Hf Hf O O O O O Hf Hf O O Hf O O O O Be O V O V O Be O V Be O O O Be O V O O O V V O O O O O O O Be O Be O", "tags": "011010011110010011100101011000111100001111111011100001110000000000111001221111211121211221222121121212211212212121211212122122221122111121222112111111111111111111111111111111111", "positions_angstrom": [[1.5, 6.109, 8.64], [0.787, 0.94, 11.711], [8.762, 1.149, 12.452], [9.453, 1.032, 5.313], [8.07, 6.195, 16.163], [4.208, 8.184, 6.318], [9.647, 2.476, 6.108], [8.363, 5.118, 17.387], [9.415, 7.17, 15.885], [5.478, 7.98, 11.592], [7.796, 5.101, 9.429], [3.072, 6.487, 8.507], [7.533, 4.379, 8.009], [7.44, 3.814, 17.209], [8.498, 3.562, 5.695], [2.8, 2.696, 7.632], [3.619, 0.739, 11.394], [5.103, 5.016, 11.309], [7.918, 8.514, 10.885], [9.347, 2.106, 7.671], [7.524, 4.675, 6.423], [1.874, 4.331, 12.936], [7.769, 8.031, 7.752], [0.229, 4.495, 13.055], [6.704, 9.218, 7.782], [10.484, 6.613, 8.936], [1.742, 6.301, 18.469], [3.265, 4.152, 5.548], [8.193, 6.123, 6.039], [9.105, 8.671, 5.512], [2.214, 1.586, 11.348], [10.285, 6.351, 14.813], [9.281, 0.544, 9.857], [9.673, 5.66, 13.44], [9.963, 10.041, 5.825], [0.976, 9.902, 5.305], [5.645, 8.907, 6.597], [2.952, 1.328, 8.497], [6.105, 10.554, 10.948], [2.072, 1.779, 9.755], [9.417, 8.056, 11.313], [6.402, 8.98, 10.657], [9.812, 0.402, 11.393], [6.099, 3.676, 11.362], [3.742, 6.016, 16.351], [2.338, 2.895, 6.076], [2.285, 2.91, 12.237], [3.827, 6.536, 9.961], [10.399, 7.773, 10.062], [3.351, 7.867, 7.671], [0.69, 3.065, 5.943], [9.98, 10.101, 7.447], [4.397, 5.188, 6.186], [4.909, 1.001, 10.391], [5.892, 8.89, 9.141], [6.746, 6.288, 9.641], [5.934, 4.643, 5.983], [2.359, 10.478, 5.92], [3.961, 5.355, 7.754], [3.424, 9.337, 5.498], [2.252, 0.192, 7.552], [2.692, 1.472, 5.326], [4.458, 0.77, 8.761], [8.807, 7.499, 6.645], [10.143, 7.243, 7.508], [4.354, 6.725, 5.571], [2.4, 5.491, 11.981], [9.391, 5.505, 9.404], [7.509, 4.026, 10.613], [9.003, 0.622, 8.228], [7.481, 0.161, 7.799], [10.01, 7.655, 17.342], [3.999, 6.123, 24.243], [5.149, 4.372, 24.668], [0.227, 1.161, 19.276], [4.262, 4.211, 15.493], [0.453, 7.845, 19.374], [7.905, 1.81, 17.01], [10.399, 4.381, 24.672], [1.315, 1.091, 20.992], [6.652, 11.328, 20.993], [3.677, 10.867, 20.524], [2.707, 4.379, 24.619], [4.677, 3.894, 17.434], [5.469, 6.123, 22.854], [4.648, 2.874, 19.962], [8.18, 10.172, 18.157], [5.468, 9.624, 22.851], [10.395, 11.38, 24.667], [5.185, 11.364, 19.417], [7.953, 11.379, 24.617], [7.995, 9.628, 22.66], [5.47, 2.626, 22.849], [8.53, 10.948, 15.435], [2.704, 11.376, 24.614], [1.663, 4.2, 20.933], [5.116, 6.026, 19.567], [2.748, 2.631, 22.659], [0.469, 9.759, 18.568], [2.746, 9.63, 22.655], [6.753, 7.76, 20.864], [5.146, 11.375, 24.664], [5.144, 7.873, 24.666], [7.602, 5.751, 18.697], [7.796, 9.662, 20.116], [1.334, 11.381, 23.141], [2.746, 2.497, 20.596], [7.997, 6.127, 22.662], [10.395, 7.877, 24.668], [9.137, 11.2, 20.455], [7.952, 7.882, 24.617], [9.711, 3.128, 19.762], [6.587, 4.375, 23.142], [8.075, 2.453, 20.626], [1.337, 4.382, 23.143], [1.65, 2.656, 18.849], [10.116, 5.948, 20.091], [7.999, 2.63, 22.661], [4.074, 8.165, 20.918], [7.956, 4.379, 24.619], [0.658, 4.467, 19.147], [3.996, 9.624, 24.24], [9.247, 9.628, 24.245], [5.856, 4.199, 18.888], [6.583, 7.875, 23.143], [9.25, 6.127, 24.246], [2.702, 7.88, 24.61], [4.002, 2.625, 24.243], [1.614, 8.422, 20.808], [8.203, 6.259, 20.574], [6.585, 11.376, 23.142], [0.218, 9.63, 22.855], [8.035, 2.792, 14.909], [9.806, 1.488, 17.434], [9.911, 4.802, 17.53], [4.104, 2.143, 15.36], [9.25, 2.63, 24.246], [9.72, 9.747, 16.793], [0.22, 2.634, 22.856], [2.748, 6.125, 22.657], [1.332, 7.879, 23.139], [6.942, 2.233, 18.929], [7.142, 4.359, 20.878], [0.218, 6.129, 22.853], [9.122, 8.162, 20.188], [1.106, 11.209, 14.6], [5.871, 9.432, 19.269], [5.224, 8.231, 13.376], [8.95, 8.576, 15.338], [5.087, 7.75, 19.741], [3.729, 1.063, 17.904], [7.034, 5.909, 14.708], [2.067, 8.052, 16.278], [2.908, 7.048, 17.332], [7.112, 3.864, 13.968], [2.388, 10.668, 13.905], [5.327, 2.547, 10.477], [6.204, 7.153, 14.205], [2.932, 9.434, 21.096], [3.408, 8.182, 13.882], [2.62, 9.318, 14.912], [0.074, 1.81, 14.362], [3.976, 9.811, 15.851], [6.097, 0.848, 16.869], [8.94, 1.54, 14.154], [4.471, 0.901, 16.418], [2.626, 4.343, 14.372], [0.915, 10.127, 15.651], [9.488, 6.811, 12.318], [6.052, 4.679, 14.907], [9.959, 9.407, 11.995], [3.995, 8.018, 18.243], [8.156, 5.152, 13.756], [3.61, 5.546, 11.164], [6.396, 3.166, 12.825], [5.418, 6.262, 10.318], [5.765, 9.678, 13.687]]}, "run_times": ["melt and quench of 2 cells with the learned potential PET-MAD, 64 runs (177 atoms): 2,160 to 5,797 s each on 4 vCPUs (AMD EPYC, Intel Xeon).", "r²SCAN relaxation, 128 runs (177 atoms): 133 to 955 s each on 16 vCPUs (AMD EPYC, Intel Xeon).", "HSE06 single point, 4 runs (177 atoms): 702 to 1,275 s each on 16 vCPUs (AMD EPYC, Intel Xeon)."]}